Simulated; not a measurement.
{"formula": "FrRh5S8", "space_group": "C2/m", "property": "refractive index and optical absorption", "method": {"name": "r²SCAN by independent particles, moved to HSE06's gap, without excitons, local fields, phonons or spin–orbit coupling", "program": "dft", "known_error": "In our tests on 54 crystals with direct gaps over 1.2 eV, it missed the refractive index measured below the gap by 3% on average, while Abbe numbers were about a quarter too high, and absorption near the edge was often only half the measured."}, "notes": ["The onsets share the error of HSE06's gap. In our tests on 13 compounds of Ru, Rh or Os without moments, to which it gave under 2.3 eV, HSE06's gap was always wider than the measured one, by 0.35 eV on average.", "Coordinates of k are in the reciprocal axes of the conventional cell.", "The remaining notes are on the crystal's structure and ground state.", "Nearly all the compounds of Fr from which the hull is built are copies of like elements' compounds, so a missing competing phase is likelier than usual."], "values": {"refractive_index_at_long_wavelengths": 3.63, "electronic_permittivity": 13.1, "refractive_index_at_589_nm": 4.96, "refractive_index_at_589_nm_by_polarisation": {"at 19° from c": 4.14, "at 35° from a": 4.65, "along b": 5.95}, "birefringence_at_long_wavelengths": 0.366, "birefringence_at_589_nm": 1.812, "abbe_number": null, "onset_of_direct_absorption_at_1_per_μm_eV": 1.71, "onset_above_band_gap_eV": 0.33, "onset_of_direct_absorption_at_10_per_μm_eV": 1.86, "direct_absorption_at_589_nm_per_μm": 22, "efficiency_of_an_ideal_solar_cell_0.5_μm_thick_by_direct_absorption_percent": 21.8}, "structure": {"cell": {"a": 18.191, "b": 3.539, "c": 8.701, "beta": 105.49}, "sites": [["Fr", "2a", 0, 0, 0], ["Rh", "2d", 0, 0.5, 0.5], ["Rh", "4i", 0.1604, 0, 0.4747], ["Rh", "4i", 0.2031, 0, 0.8291], ["S", "4i", 0.0775, 0, 0.6354], ["S", "4i", 0.2617, 0, 0.344], ["S", "4i", 0.3224, 0, 0.0163], ["S", "4i", 0.4108, 0, 0.6592]], "relaxed_in": "r²SCAN", "starting_structure": "a guess, made by putting other elements into another crystal's structure, with its cell estimated from like compounds, by learned potentials and a fit to DFT's volumes"}, "ground_state": {"method": "r²SCAN", "program": "dft", "energy_above_hull_meV_per_atom": 0, "magnetic_order": "none"}, "notes_on_the_results": {"notes": ["Every transition is moved up by 0.74 eV, which makes the least direct gap 1.71 eV, as in HSE06. The band gap in HSE06 is 1.37 eV, and without phonons nothing is absorbed between the two.", "The transition across r²SCAN's least direct gap, at a point near k = (0.22, 0.27, 0.34), is weak: its Kane energy 2|p|²/m is 0.11 eV, as a mean over polarisations. The first transition at that point whose mean Kane energy is 1 eV or more lies 2.36 eV higher.", "The polarisations' onsets lie close together: their spread, from where one reaches 1 per μm to where all do, is 0.03 eV.", "Up to 9 eV, the mean ε₂, smoothed by 0.1 eV, has a peak of 20 at 2.5 eV.", "Light of 589 nm lies above the direct gap, so the index there is the real part of a complex one, which we haven't tested and which can change fast with the wavelength. The mean index doesn't rise from 656 nm to 486, where it is 5.24 and 4.02, so it has no Abbe number.", "Sunlight (AM1.5G) offers 33.9 mA/cm² above the band gap of 1.37 eV, of which a film 500 nm thick on a mirror, with no reflection at its front, absorbs 22.2 by direct transitions. With only the radiative loss of a perfect absorber with that gap, a film's efficiency would be 21.8%. With so indirect a gap a real film also absorbs with a phonon's help, as silicon does, and could be far more efficient.", "The remaining notes are on the crystal's structure and ground state.", "At its size, the gap in r²SCAN is typically 20 to 40% too narrow, by our tests, and can be under half the real one."]}, "run_times": {"this_property": ["HSE06 single point with band energies (14 atoms, 60 k-points, bands at 8 k-points): 18 s on 32 vCPUs (AMD EPYC).", "r²SCAN single point with independent-particle optics, 2 runs (14 atoms, 144 k-points): 85 s (1 k-point for the optics, 45 empty bands) and 22 min (78 empty bands, k·p interpolation between the k-points) on 4 vCPUs (Intel Xeon).", "Together these used 1.7 vCPU-hours."]}}